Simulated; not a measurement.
{"formula": "Y2NiIrAl", "space_group": "Imm2", "property": "Mössbauer parameters", "of": {"nucleus": "193Ir"}, "method": {"name": "r²SCAN", "program": "dft", "known_error": "These runs use's own PAW data, which differ from the ground state's."}, "notes": ["Spin–orbit coupling is left out, which can move the gradients at and beside Ir. In our tests it moved some heavy elements' by next to nothing, and Bi's in Bi₂Se₃ by over half.", "Where the asymmetry is near 1, the signs and Vzz's axis say little."], "values": {"sites": {"Ir": {"isomer_shift_mm_per_s": 1.68, "quadrupole_splitting_mm_per_s": -4.94, "Vzz_1e21_V_per_m2": -28.6, "asymmetry": 0.88, "Vzz_axis": "along c (towards a neighbouring Ni)"}}}, "structure": {"cell": {"a": 4.145, "b": 8.469, "c": 5.538}, "sites": [["Y", "4d", 0, 0.2996, 0], ["Ni", "2a", 0, 0, 0.2517], ["Ir", "2a", 0, 0, 0.7241], ["Al", "2b", 0, 0.5, 0.5003]], "relaxed_in": "r²SCAN", "starting_structure": "a calculated one from the Open Quantum Materials Database"}, "ground_state": {"method": "r²SCAN", "program": "dft", "energy_above_hull_meV_per_atom": 3, "magnetic_order": "none"}, "notes_on_the_results": {"notes": ["The parameters are for atoms at rest. Velocities are for the γ ray of 73 keV. The splitting has the sign of eQVzz, for the ground level's tabulated quadrupole moment Q of +751 mb (Stone, IAEA, INDC(NDS)-0833, 2021).", "By Löwdin's projections in the DFT code, Ir's d orbitals hold 8.17 electrons, and dxy + dx²−y² − (dxz + dyz)/2 − dz² is +0.08, with z along the axis of Vzz. These counts move charge from anions to cations, so they compare only between sites with like neighbours, and to about 0.03 electron. A positive imbalance makes Vzz more positive, but uneven p orbitals, which aren't counted, often outweigh it.", "The isomer shift is against Ir metal, from the density at the nucleus by a straight line that is fitted to the measured shifts of 7 sites. So few sites make the known error itself unsure, and five of them are complex ions, which we calculated in salts of our own choice."]}, "run_times": {"this_property": ["r²SCAN single point with electric field gradients (5 atoms, 4,000 k-points): 2.5 min on 4 vCPUs (Intel Xeon).", "r²SCAN single point with electric field gradients on a coarser k-mesh as a check (5 atoms, 1,944 k-points): 2.3 min on 4 vCPUs (Intel Xeon).", "r²SCAN single point (5 atoms, 864 k-points): 26 s on 4 vCPUs (AMD EPYC).", "Together these used 21 vCPU-minutes."]}}